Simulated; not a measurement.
{"formula": "YTiFe10", "space_group": "Pmmm", "property": "relaxed structure and formation energy", "method": {"name": "r²SCAN", "program": "dft", "known_error": "On magnetic metals in our tests, it missed measured formation enthalpies by 0.08 eV per atom and volumes by 2% on average. Its competing phases and elements may have used any of our builds. Put on one zero, their energies agreed within 0.13 meV per atom in nine of ten, but about one magnetic run in fifty ended in another state."}, "notes": ["A learned potential took the relaxation's first steps, and DFT finished it. No distortion of lower symmetry was looked for, except any that an order of spins or orbitals brings, so the crystal may be unstable against one.", "The hull is built from a list of measured and predicted phases of these elements, in the same method. Most of those were relaxed by a learned potential and then loosely by DFT, which in a few left the potential's cell as it was.", "In our tests the cohesive energies of 22 transition metals missed by 0.4 eV per atom on average, and a compound carries its elements' errors in proportion.", "The states at the Fermi level are averaged over about 0.1 eV.", "A label such as Fe1 counts that element's sites, in the structure's order.", "The formation energy is relative to hcp Y (ferromagnetic in r²SCAN, unlike the real metal; the moments lower that metal by about 40 meV per Y atom), ω-Ti (lower in r²SCAN than its usual form) and ferromagnetic bcc Fe.", "Our list of phases has no other structure of this formula, so none was compared.", "r²SCAN puts the magnetic metals Cr, Fe and Co too low in energy beside many of their compounds, so one that has been made can seem unstable, most of all where that element is among its competing phases. In our tests, the formation energies of CoSb, Co₂P, Zr₂Co, HfCo₂, FeGe, FeSi and Cr₃Si lay about 0.1 to 0.2 eV per atom above measured ones, but those of Pt's alloys with Cr or Fe (CrPt₃, FePt, FePt₃ and Fe₃Pt) lay about as far below.", "r²SCAN can give a metal moments that are too large, or that the real one lacks, and can choose the wrong order."], "structure": {"cell": {"a": 3.999, "b": 4.936, "c": 8.597}, "sites": [["Y", "1a", 0, 0, 0], ["Ti", "1g", 0, 0.5, 0.5], ["Fe", "1d", 0.5, 0, 0.5], ["Fe", "1f", 0.5, 0.5, 0], ["Fe", "2q", 0, 0, 0.3417], ["Fe", "2r", 0, 0.5, 0.1826], ["Fe", "4v", 0.5, 0.2519, 0.2571]], "relaxed_in": "r²SCAN", "before_relaxation": {"source": "a calculated one from the Alexandria database", "space_group": "Pmmm", "cell": {"a": 3.981, "b": 4.846, "c": 8.381}, "sites": [["Y", "1a", 0, 0, 0], ["Ti", "1g", 0, 0.5, 0.5], ["Fe", "1d", 0.5, 0, 0.5], ["Fe", "1f", 0.5, 0.5, 0], ["Fe", "2q", 0, 0, 0.3439], ["Fe", "2r", 0, 0.5, 0.1816], ["Fe", "4v", 0.5, 0.2523, 0.2577]]}}, "values": {"formation_energy_eV_per_atom": 0.056, "energy_above_hull_meV_per_atom": 117, "cohesive_energy_eV_per_atom": 4.57, "band_gap_eV": 0.0, "states_at_fermi_level_per_eV_per_atom": 0.55, "unenhanced_sommerfeld_coefficient_mJ_per_K2_per_mol_of_atoms": 1.3, "density_g_per_cm3": 6.8, "volume_Å3_per_atom": 14.14, "magnetic_order": "ferrimagnetic", "kind_of_order_is_decided_in_this_method": true, "net_moment_μB_per_formula_unit": 23.14, "dimensions_of_bonding": 3, "is_polar": false, "nearest_neighbours_Å": {"Fe–Fe": 2.42, "Ti–Fe": 2.73, "Y–Fe": 2.92}, "neighbours": {"Y": "18 Fe at 2.92 to 3.23 Å", "Ti": "18 Fe at 2.73 to 3.18 Å", "Fe1": "8 Fe (4 at 2.42 and 4 at 2.43 Å) and 4 Ti at 3.18 Å [distorted icosahedron]", "Fe2": "8 Fe (4 at 2.53 and 4 at 2.54 Å) and 4 Y at 3.18 Å [distorted icosahedron]", "Fe3": "9 Fe at 2.42 to 2.82 Å, 2 Ti at 2.82 Å and 1 Y at 2.94 Å", "Fe4": "9 Fe at 2.43 to 3.14 Å, 1 Ti at 2.73 Å and 2 Y at 2.92 Å", "Fe5": "8 Fe at 2.43 to 2.53 Å, 2 Ti at 3.14 Å and 2 Y at 3.23 Å [distorted icosahedron]"}, "shortest_distances_of_other_pairs_Å": {"Y–Y": 4.0, "Ti–Ti": 4.0}, "lowest_mixture_of_other_formulas": [{"formula": "Y6Fe23", "space_group": "Fm-3m", "share_of_atoms": 0.403, "formation_energy_eV_per_atom": -0.017, "structure_is_from": "the Materials Project"}, {"formula": "Fe", "share_of_atoms": 0.347}, {"formula": "TiFe2", "space_group": "Fd-3m", "share_of_atoms": 0.25, "formation_energy_eV_per_atom": -0.218, "structure_is_by_analogy": true}], "energy_above_that_mixture_meV_per_atom": 117}, "notes_on_the_results": {"notes": ["The TiFe₂ in the mixture lies 7 meV per atom below a measured form, which is in space group P6_3/mmc (COD 1539904)."]}, "run_times": {"relaxation_and_ground_state": ["The learned potential PET-OMat, first guess at the structure, which DFT may not use (12 atoms): 9 s on 4 vCPUs (Intel Xeon).", "r²SCAN single point, 2 runs (12 atoms, spin-polarised): 61 s (60 k-points) and 2.2 min (180 k-points, light settings) on 4 vCPUs (Intel Xeon).", "r²SCAN relaxation, 2 runs (12 atoms, 252 k-points, spin-polarised): 31 s (7 steps) and 53 s (10 steps) on 16 vCPUs (Intel Xeon).", "r²SCAN single point, 47 runs (12 atoms, light settings): from 21 s (180 k-points) to 2.9 min (180 k-points, spin-polarised) on 4 vCPUs (Intel Xeon), summing to 58 min.", "r²SCAN single point, 42 runs (spin-polarised): from 10 s to 2.2 min (both of those: 12 atoms, 180 k-points, light settings) on 16 vCPUs, summing to 24 min.", "r²SCAN single point with band energies (12 atoms, 504 k-points, bands at 236 k-points, spin-polarised): 48 s on 16 vCPUs (Intel Xeon).", "Together these used 11 vCPU-hours."]}}